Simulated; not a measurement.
{"formula": "Ca(OH)2", "space_group": "P-3m1", "property": "the optical frequencies, with the atoms that move in each", "method": {"name": "lattice dynamics at Γ, starting from the crystal as relaxed in vdW-DF-cx", "program": "VASP 6.6.1", "run_in": "vdW-DF-cx", "as_run": ["VASP calculated the vibrations at Γ from displacements in vdW-DF-cx, for the relaxed crystal."], "in_general": "The harmonic frequencies at the zone centre of the primitive cell are calculated in the ground state's own method and magnetic order, for a metal or an insulator. They leave out the longitudinal shift, anharmonicity and the rest of the zone, so they can't show that a crystal is stable. Against 15 or more crystals' measurements, r²SCAN's and HSE06's highest frequency was typically 2 or 3% off, more if soft. Our DFT code gives the force constants, or VASP the forces on displaced atoms, from which our own scripts take them. The scripts impose the crystal's symmetry and the acoustic sum rule, and find the modes."}, "notes": ["VASP calculated the vibrations at Γ from displacements in vdW-DF-cx, for the relaxed crystal."], "structure": {"cell": {"a": 3.574, "c": 4.798}, "sites": [["Ca", "1a", 0, 0, 0], ["O", "2d", "1/3", "2/3", 0.2384], ["H", "2d", "1/3", "2/3", 0.4415]], "relaxed_in": "vdW-DF-cx", "starting_structure": "a measured one from the Crystallography Open Database"}, "values": {"lowest_optical_vibration_at_Γ_in_cm⁻¹": 251, "highest_vibration_at_Γ_without_the_longitudinal_shift_in_cm⁻¹": 3628}, "notes_on_the_results": {"notes": ["Optical vibrations at Γ in cm⁻¹, each with the element that has the largest share of its kinetic energy: 251 (×2, 99% O), 270 (×2, 53% O), 323 (×2, 82% H), 343 (51% O), 367 (94% O), 702 (×2, 99% H), 3603 (94% H), 3628 (94% H). In a polar crystal these are the transverse frequencies.", "Each element's frequency in cm⁻¹, if one of its atoms moved in every primitive cell, all in step, with the other atoms held, as a root mean square over sites and directions: Ca 208, O 566 and H 2074. That leaves out the forces between an atom and its own copies, the nearest 3.6 Å away, so an atom that moved alone could be far faster. The root mean square of all the frequencies at Γ, with the three acoustic ones as zero, is 1363 cm⁻¹."]}, "run_times": {"this_calculation": ["VASP, vdW-DF-cx forces in one displaced cell for Γ phonons, 5 runs (5 atoms, 240 k-points): 31 to 49 s each on 16 vCPUs, summing to 3.2 min."]}}